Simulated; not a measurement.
{"formula": "AgGaP2O7", "space_group": "P2_1/c", "property": "refractive index and optical absorption", "method": {"name": "r²SCAN by independent particles, moved to HSE06's gap, without excitons, local fields, phonons or spin–orbit coupling", "program": "dft", "known_error": "In our tests on 54 crystals with direct gaps over 1.2 eV, it missed the refractive index measured below the gap by 3% on average, while Abbe numbers were about a quarter too high, and absorption near the edge was often only half the measured."}, "notes": ["The remaining notes are on the crystal's structure and ground state.", "r²SCAN puts Cu's and Ag's filled d levels too high, so such a compound's gap is typically 0.8 to 1.5 eV too narrow, and can close."], "caution": "Some of these results are doubtful; see the notes after them.", "structure": {"cell": {"a": 7.037, "b": 9.907, "c": 8.049, "beta": 109.22}, "sites": [["Ag", "4e", 0.1639, 0.1826, 0.0599], ["Ga", "4e", 0.233, 0.6053, 0.2608], ["P", "4e", 0.1412, 0.59, 0.8259], ["P", "4e", 0.461, 0.6427, 0.6966], ["O", "4e", 0.0182, 0.0272, 0.2224], ["O", "4e", 0.0733, 0.7233, 0.7273], ["O", "4e", 0.1431, 0.5973, 0.0113], ["O", "4e", 0.3178, 0.621, 0.5128], ["O", "4e", 0.3333, 0.0802, 0.7696], ["O", "4e", 0.3662, 0.564, 0.8263], ["O", "4e", 0.4809, 0.7094, 0.2573]], "relaxed_in": "r²SCAN", "starting_structure": "a guess, made by putting other elements into another crystal's structure, and relaxing or resizing it with learned potentials"}, "values": {"refractive_index_at_long_wavelengths": 1.68, "electronic_permittivity": 2.82, "refractive_index_at_589_nm": 1.69, "refractive_index_at_589_nm_by_polarisation": {"at 35° from c": 1.69, "along b": 1.69, "at 54° from a": 1.7}, "birefringence_at_long_wavelengths": 0.012, "birefringence_at_589_nm": 0.013, "abbe_number": 70, "onset_of_direct_absorption_at_1_per_μm_eV": 5.9, "onset_above_band_gap_eV": 0.96, "onset_of_direct_absorption_at_10_per_μm_eV": 7.59, "direct_absorption_at_589_nm_per_μm": 0, "efficiency_of_an_ideal_solar_cell_0.5_μm_thick_by_direct_absorption_percent": 0.0}, "ground_state": {"method": "r²SCAN", "program": "dft", "energy_above_hull_meV_per_atom": 0, "magnetic_order": "none"}, "notes_on_the_results": {"notes": ["Every transition is moved up by 1.41 eV, which makes the least direct gap 4.94 eV, as in HSE06. That is also its band gap.", "The transition across r²SCAN's least direct gap, at Γ, is forbidden or nearly so: its Kane energy 2|p|²/m is under 0.01 eV. The first transition at that point whose mean Kane energy is 1 eV or more lies 2.58 eV higher.", "Direct absorption that is under 1 per μm, but can still matter in a thick piece, begins at the least direct gap of 4.94 eV.", "Some polarisation reaches 1 per μm at 5.61 eV, and at 6.30 eV all of them do, a spread of 0.70 eV. The first polarisation lies at 42° from a and the last at 20° from c, 87° apart.", "Up to 12 eV, the mean ε₂, smoothed by 0.1 eV, has a peak of 2.6 at 10.6 eV.", "Spin–orbit coupling, which is left out, narrows the band gap by 0.07 eV, and may move the onsets by as much.", "The onsets share the error of HSE06's gap. In our tests on crystals other than halides to which it gave 4 to 6 eV, HSE06 missed 14 measured band gaps by 0.4 eV on average, nearly always too narrow, and 28 edges of absorption by as much, either way."]}, "run_times": {"this_property": ["HSE06 single point with band energies (44 atoms, 12 k-points, bands at 7 k-points): 48 s on 16 vCPUs (AMD EPYC).", "r²SCAN single point with independent-particle optics (44 atoms, 40 k-points, 287 bands, k·p interpolation between the k-points): 72 s on 16 vCPUs (AMD EPYC).", "r²SCAN single point with independent-particle optics (44 atoms, 40 k-points, 1 k-point for the optics, 71 empty bands): 27 s on 16 vCPUs (AMD EPYC).", "Together these used 39 vCPU-minutes."]}}